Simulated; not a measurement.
{"formula": "C20H16CoN6O10", "space_group": "P-1", "property": "magnetic ordering temperature, exchange couplings and magnons", "method": {"name": "r²SCAN+rVV10 fit to collinear orders' energies, with a classical Monte Carlo", "program": "The DFT code and UppASD 6.0.2", "known_error": "On insulators in our tests, it came within a quarter of the measured ordering temperature for 8 of 17, and was mostly too high."}, "notes": ["These values belong to the calculated collinear order, which may well not be the real one, and another order would have others.", "The couplings are from the energies of collinear orders, with the relaxed crystal held. 14 runs were made, in cells of up to 106 atoms. The k-meshes have 12 points.", "The model leaves out anisotropy, which can hold a collinear order against a small gain.", "The Curie–Weiss temperature is much rougher than an ordering temperature, and can have the wrong sign where couplings compete.", "A coupling's neighbours are the number of such pairs that an atom of its first site has, on average.", "With the same couplings, quantum spins S would have mean-field and Curie–Weiss temperatures (S + 1)/S times as large as these classical ones.", "The remaining notes are on the crystal's structure and ground state.", "Without a U, the gap in r²SCAN+rVV10 of a compound with moments on an open d shell can be several times too narrow.", "r²SCAN+rVV10 can choose the wrong magnetic order, or give one to a crystal that really has none."], "caution": "Some of these results are doubtful; see the notes after them.", "values": {"curie_temperature_K": null, "mean_field_temperature_K": null, "curie_weiss_temperature_K": -0.37, "model_keeps_the_order": false, "magnon_bandwidth_meV": null, "mean_spins_with_what_they_induce_μB": {"Co": 3.0}, "chief_couplings": [{"pair": "Co–Co", "distance_Å": 6.74, "neighbours": 2, "J_meV": -0.05}, {"pair": "Co–Co", "distance_Å": 8.96, "neighbours": 2, "J_meV": 0.0}, {"pair": "Co–Co", "distance_Å": 9.23, "neighbours": 2, "J_meV": 0.0}]}, "structure": {"cell": {"a": 6.735, "b": 8.349, "c": 9.227, "alpha": 83.38, "beta": 85.76, "gamma": 71.95}, "sites": [["Co", "1a", 0, 0, 0], ["C", "2i", 0.1707, 0.6353, 0.0169], ["C", "2i", 0.1802, 0.3123, 0.537], ["C", "2i", 0.191, 0.2945, 0.3887], ["C", "2i", 0.2032, 0.1713, 0.6369], ["C", "2i", 0.2303, 0.0157, 0.5844], ["C", "2i", 0.237, 0.6864, 0.8698], ["C", "2i", 0.2401, 0.0088, 0.4332], ["C", "2i", 0.2501, 0.8639, 0.6833], ["C", "2i", 0.3443, 0.5914, 0.7594], ["C", "2i", 0.4653, 0.4101, 0.7574], ["O", "2i", 0.0637, 0.7459, 0.0933], ["O", "2i", 0.2227, 0.4753, 0.0634], ["O", "2i", 0.2687, 0.0107, 0.0782], ["O", "2i", 0.4474, 0.3131, 0.8721], ["O", "2i", 0.4221, 0.6332, 0.3526], ["N", "2i", 0.1813, 0.8552, 0.8226], ["N", "2i", 0.2234, 0.1443, 0.3377], ["N", "2i", 0.3469, 0.7062, 0.6428], ["H", "2i", 0.158, 0.4357, 0.5728], ["H", "2i", 0.1778, 0.4016, 0.3075], ["H", "2i", 0.2014, 0.1812, 0.7527], ["H", "2i", 0.2624, 0.8903, 0.3867], ["H", "2i", 0.254, 0.0744, 0.1657], ["H", "2i", 0.3163, 0.4005, 0.983], ["H", "2i", 0.378, 0.9021, 0.0971], ["H", "2i", 0.4082, 0.6741, 0.5409]], "relaxed_in": "r²SCAN+rVV10", "starting_structure": "a measured one from the Crystallography Open Database"}, "ground_state": {"method": "r²SCAN+rVV10", "program": "dft", "energy_above_hull_meV_per_atom": 165, "magnetic_order": "ferromagnetic", "kind_of_order_is_decided_in_this_method": false}, "notes_on_the_results": {"notes": ["They are fitted to E = −Σ J e·e over pairs of unit vectors, so a positive J favours parallel spins. There are 4 couplings, out to 9.2 Å, which take in those of longer bonds. Of the couplings, 1 is too small to tell from none, and taken as none. The fit misses the energies by 0.00 meV per spin, where those energies span 0.10 meV per spin. One of the orders lies 0.10 meV per spin below the calculated order.", "All of one atom's couplings add up to: Co −0.09 meV.", "Cooled in UppASD, the model ends in another collinear order, 0.10 meV per spin below this order. In that state the Co–Co pairs at 6.74 Å that are parallel in this order have a mean cosine of −1.00, and the Co–Co pairs at 9.23 Å that are parallel in this order have a mean cosine of −1.00.", "In a classical Monte Carlo (UppASD) the cooled state orders at 0.09 K, against 0.38 K in mean field. Since that state isn't the collinear order that was calculated, neither of its temperatures is given as a value. In one direction its order has next to no stiffness, since its layers or chains are hardly coupled or since couplings cancel, and a lone layer or chain of such spins never quite orders. So the Monte Carlo's figure is only an estimate: the temperature at which the order spreads across the finite sample that was simulated, or across one of its layers. Whether and where the real crystal orders would depend on its anisotropy and on quantum fluctuations, which are left out.", "The remaining notes are on the crystal's structure and ground state.", "Its volume ends 8% smaller than in the measured structure from which it began. The calculation leaves out thermal and zero-point expansion.", "The magnetic order is undecided, since the lowest states are too close to rank with confidence."]}, "run_times": {"this_property": ["r²SCAN+rVV10 single point, 14 runs (106 atoms, 12 k-points, spin-polarised): 19 to 87 s each on 16 vCPUs, summing to 10 min.", "UppASD, classical Heisenberg Monte Carlo temperature scan with the model's ground state (1 spin and 3 couplings per cell, supercells of some thousands of spins): 50 s on 16 vCPUs (AMD EPYC).", "Together these used 3.0 vCPU-hours."]}}